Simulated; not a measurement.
{"material": "amorphous Al₀.₇Ga₀.₃O₁.₀₉N₀.₂₇ on InAs", "family": "amorphous insulators on silicon, germanium and other cubic channels", "design": {"channel": "InAs", "host": "Al", "guest": "Ga", "share": 0.3, "nitrogen": 0.2}, "what": "one cell of amorphous Al₀.₇Ga₀.₃O₁.₀₉N₀.₂₇", "formula": "Al37Ga16N15O57", "method": "Quenched from the melt with the learned potential PET-MAD, which also gave the vibrations, and relaxed with its cell in r²SCAN (our DFT code). The gap with vibrations is from one snapshot, so its difference from the gap at rest is noisy. A gap is at Γ. It passes over one filled level for every 20 anions, and up to as many empty ones that are spread over fewer than ten atoms. Our DFT code is version 0.2.0, and VASP is version 6.6.1, in our patched build r10. PET-MAD gives forces in two ways, as the gradient of its energy and by a quicker direct prediction, which needn't agree with it. This cell was quenched with the gradient, and the glasses in the method's own check against measurements with the direct forces. The optical permittivity is from r²SCAN in VASP.", "check_against_measurements": {"summary": "This method failed its check, against internal photoemission from one group on 12 channels and photoemission from seven groups on silicon. Between channels, a change in the insulator's conduction edge over the channel's valence edge was 0.68 eV off (root mean square), where 0.5 was allowed and predicting no change gives 0.70. A change of insulator was 0.69 eV off for electrons, against 0.64, and 0.87 for holes, against 0.92. Without silica, both were about twice as far off as predicting no change. Against internal photoemission, the conduction edges of insulators other than silica lay 0.5 eV too low on silicon, on average, and 0.5 eV too high on germanium. Barriers for holes were 0.7 eV too high on average, and Al₂O₃'s and HfO₂'s on silicon 0.9 to 2.3 eV too high. Nine of the alloy channels weren't compared, SiGe among them. The channel's gap, which the barrier for electrons subtracts, is unchecked, as are the density, the permittivity and the bonds.", "properties": {}}, "caveats": ["By our own rule, a cell is partly crystallised if its cations' strongest Bragg peak is over half a perfect crystal's. Glassy ones have 0.15 to 0.4 of it, and some lie between.", "The hybrid's gaps of these glasses can miss those of real films by about 2 eV either way. Silica's is 9.9 eV against a measured 8.9 (Afanas'ev and Stesmans, 2000)."], "quench_ps": 14.4, "partly_crystallised": false, "density_g_cm3": 3.714, "optical_permittivity_zz": 3.282, "gap_ev": {"r2scan": 3.182, "hse06": 4.148, "dielectric_dependent_pbe0": 5.374, "dielectric_dependent_pbe0_with_vibrations": 5.055}, "cations": {"Al": {"anions_around": 4.541, "median_bond_angstrom": 1.831}, "Ga": {"anions_around": 4.125, "median_bond_angstrom": 1.916}}, "largest_force_left_ev_angstrom": 0.047, "structure_from_learned_potential": {"lattice_angstrom": [[11.326, 0.0, 0.0], [0.0, 11.326, 0.0], [0.0, 0.0, 11.326]], "sites_fractional": [["Ga", 0.0757, 0.1924, 0.7581], ["O", 0.3105, 0.5563, 0.4233], ["Ga", 0.605, 0.0323, 0.3733], ["O", 0.8919, 0.0965, 0.4679], ["Al", 0.8578, 0.8338, 0.9641], ["O", 0.612, 0.422, 0.432], ["O", 0.713, 0.8081, 0.9056], ["Al", 0.2536, 0.3711, 0.8947], ["Al", 0.8684, 0.9432, 0.4465], ["O", 0.0894, 0.5692, 0.8021], ["O", 0.2373, 0.912, 0.4076], ["O", 0.212, 0.7001, 0.5508], ["Ga", 0.5361, 0.2967, 0.3533], ["Al", 0.3629, 0.6387, 0.5603], ["O", 0.9083, 0.9357, 0.8599], ["Al", 0.8353, 0.0842, 0.8638], ["O", 0.3544, 0.0901, 0.2788], ["Ga", 0.7893, 0.5219, 0.7434], ["O", 0.8689, 0.3116, 0.4491], ["Al", 0.9955, 0.9505, 0.7167], ["O", 0.5472, 0.4036, 0.8267], ["O", 0.3394, 0.3857, 0.7604], ["O", 0.8486, 0.8718, 0.1143], ["Al", 0.4487, 0.3604, 0.0889], ["N", 0.2745, 0.7447, 0.9408], ["O", 0.1876, 0.5876, 0.1463], ["Al", 0.6162, 0.5525, 0.5212], ["Ga", 0.1646, 0.0548, 0.468], ["N", 0.5701, 0.9354, 0.2195], ["O", 0.6012, 0.3287, 0.0486], ["O", 0.0499, 0.5343, 0.576], ["Al", 0.7249, 0.3423, 0.5122], ["Al", 0.2275, 0.6214, 0.8449], ["O", 0.5103, 0.2159, 0.6695], ["O", 0.7287, 0.2542, 0.8622], ["O", 0.9783, 0.5346, 0.1604], ["Al", 0.4395, 0.2686, 0.8109], ["Al", 0.5997, 0.5662, 0.1771], ["O", 0.4865, 0.9153, 0.8747], ["N", 0.6596, 0.1912, 0.3696], ["Al", 0.0473, 0.4328, 0.7062], ["O", 0.4061, 0.2488, 0.4529], ["Ga", 0.1214, 0.8169, 0.3346], ["Ga", 0.95, 0.3404, 0.912], ["N", 0.105, 0.3347, 0.8434], ["O", 0.3285, 0.6264, 0.7271], ["Al", 0.254, 0.8426, 0.0726], ["N", 0.3192, 0.8791, 0.6942], ["Al", 0.6273, 0.1798, 0.9984], ["O", 0.0277, 0.0736, 0.1441], ["Al", 0.3255, 0.6182, 0.061], ["O", 0.7424, 0.2328, 0.6224], ["Al", 0.1791, 0.823, 0.6384], ["Al", 0.3928, 0.7884, 0.8237], ["O", 0.2733, 0.5151, 0.9461], ["O", 0.7227, 0.4728, 0.6064], ["O", 0.8173, 0.0406, 0.2578], ["O", 0.3338, 0.9752, 0.0536], ["O", 0.0501, 0.6838, 0.4013], ["N", 0.0403, 0.2838, 0.6139], ["O", 0.1472, 0.3224, 0.1525], ["Al", 0.1122, 0.4611, 0.2051], ["Al", 0.6484, 0.1838, 0.7415], ["O", 0.6182, 0.6966, 0.0909], ["O", 0.2867, 0.0953, 0.5839], ["O", 0.7194, 0.4867, 0.2141], ["Al", 0.4497, 0.5128, 0.7592], ["Ga", 0.055, 0.3162, 0.4527], ["O", 0.443, 0.7613, 0.5004], ["N", 0.8707, 0.66, 0.7147], ["O", 0.5322, 0.6347, 0.3054], ["Ga", 0.3646, 0.9044, 0.5211], ["Ga", 0.7713, 0.768, 0.6398], ["O", 0.9024, 0.4123, 0.7694], ["Al", 0.2666, 0.0307, 0.7283], ["Al", 0.4255, 0.0551, 0.9376], ["Al", 0.049, 0.6698, 0.1076], ["N", 0.7485, 0.0743, 0.0257], ["O", 0.964, 0.7125, 0.9699], ["O", 0.682, 0.6928, 0.5157], ["O", 0.101, 0.9533, 0.5828], ["Ga", 0.9727, 0.6904, 0.562], ["O", 0.9852, 0.9112, 0.3446], ["N", 0.1043, 0.8202, 0.161], ["Al", 0.1511, 0.5731, 0.4559], ["Al", 0.4325, 0.0247, 0.1704], ["O", 0.3606, 0.7565, 0.1579], ["Al", 0.8227, 0.1829, 0.3421], ["Al", 0.7242, 0.9719, 0.1524], ["O", 0.8325, 0.3967, 0.0056], ["N", 0.5002, 0.9977, 0.5026], ["O", 0.3675, 0.2985, 0.9711], ["Ga", 0.59, 0.84, 0.5193], ["O", 0.7079, 0.0394, 0.7756], ["N", 0.9072, 0.2653, 0.2175], ["N", 0.4083, 0.3417, 0.2514], ["O", 0.7128, 0.9172, 0.4322], ["N", 0.9014, 0.8507, 0.5787], ["O", 0.1231, 0.0403, 0.7849], ["O", 0.1093, 0.4468, 0.3636], ["O", 0.7096, 0.5496, 0.8885], ["Al", 0.4374, 0.1417, 0.5569], ["Al", 0.9923, 0.6868, 0.8165], ["Al", 0.8929, 0.1972, 0.5901], ["O", 0.5412, 0.1548, 0.8702], ["Al", 0.069, 0.2066, 0.2174], ["N", 0.448, 0.5239, 0.1173], ["O", 0.5018, 0.6673, 0.8481], ["O", 0.9435, 0.1779, 0.9374], ["O", 0.4867, 0.5483, 0.6061], ["N", 0.1442, 0.192, 0.3683], ["O", 0.3376, 0.1246, 0.8253], ["O", 0.072, 0.8015, 0.7481], ["Al", 0.6798, 0.3941, 0.9253], ["Al", 0.3115, 0.2268, 0.328], ["O", 0.5011, 0.1161, 0.0703], ["Ga", 0.5151, 0.7761, 0.2093], ["Al", 0.629, 0.6764, 0.9353], ["Ga", 0.3998, 0.5137, 0.2887], ["Al", 0.6309, 0.9128, 0.8144], ["Al", 0.9756, 0.935, 0.1908], ["Ga", 0.8519, 0.4199, 0.1666], ["Ga", 0.8814, 0.1539, 0.092], ["O", 0.6286, 0.8335, 0.6826], ["O", 0.9229, 0.104, 0.7169]]}, "structure_after_r2scan": {"lattice_angstrom": [[11.413, -0.087, 0.083], [-0.087, 11.235, -0.086], [0.083, -0.086, 11.287]], "sites_fractional": [["Ga", 0.0739, 0.191, 0.7549], ["O", 0.3107, 0.5513, 0.4248], ["Ga", 0.6074, 0.032, 0.3757], ["O", 0.8914, 0.097, 0.4657], ["Al", 0.8566, 0.8334, 0.9619], ["O", 0.6155, 0.4223, 0.4309], ["O", 0.7119, 0.8086, 0.9046], ["Al", 0.2526, 0.3678, 0.8966], ["Al", 0.8675, 0.9418, 0.45], ["O", 0.0893, 0.5686, 0.8039], ["O", 0.2399, 0.9097, 0.4047], ["O", 0.217, 0.6979, 0.5515], ["Ga", 0.5381, 0.2973, 0.3522], ["Al", 0.3647, 0.6358, 0.561], ["O", 0.9074, 0.9344, 0.8565], ["Al", 0.8349, 0.0825, 0.8615], ["O", 0.3584, 0.0883, 0.284], ["Ga", 0.7912, 0.5184, 0.7429], ["O", 0.87, 0.3127, 0.4521], ["Al", 0.9926, 0.9483, 0.7101], ["O", 0.5469, 0.4048, 0.8294], ["O", 0.3412, 0.384, 0.7624], ["O", 0.8472, 0.8709, 0.1129], ["Al", 0.4483, 0.3603, 0.0891], ["N", 0.2739, 0.7451, 0.9419], ["O", 0.1847, 0.5923, 0.1455], ["Al", 0.6183, 0.5491, 0.5256], ["Ga", 0.1691, 0.0549, 0.4658], ["N", 0.5705, 0.9372, 0.221], ["O", 0.6005, 0.3305, 0.0492], ["O", 0.0507, 0.5338, 0.5778], ["Al", 0.7221, 0.336, 0.5104], ["Al", 0.2271, 0.6191, 0.847], ["O", 0.5122, 0.2152, 0.6706], ["O", 0.7274, 0.2551, 0.8624], ["O", 0.9768, 0.5385, 0.1614], ["Al", 0.4408, 0.2692, 0.813], ["Al", 0.5989, 0.5679, 0.1761], ["O", 0.4851, 0.914, 0.8759], ["N", 0.6624, 0.1941, 0.374], ["Al", 0.049, 0.432, 0.7054], ["O", 0.4096, 0.2508, 0.4552], ["Ga", 0.1182, 0.8187, 0.3333], ["Ga", 0.9501, 0.341, 0.9112], ["N", 0.1048, 0.334, 0.842], ["O", 0.3297, 0.6281, 0.7293], ["Al", 0.2539, 0.8439, 0.0747], ["N", 0.3196, 0.8799, 0.693], ["Al", 0.6285, 0.18, 0.9974], ["O", 0.0265, 0.0752, 0.1422], ["Al", 0.3244, 0.6187, 0.0625], ["O", 0.7429, 0.2293, 0.6226], ["Al", 0.1806, 0.8232, 0.6359], ["Al", 0.3911, 0.7857, 0.8216], ["O", 0.272, 0.514, 0.9472], ["O", 0.7197, 0.4673, 0.6096], ["O", 0.8178, 0.0438, 0.253], ["O", 0.3335, 0.978, 0.0559], ["O", 0.0514, 0.6865, 0.4074], ["N", 0.0425, 0.2825, 0.6116], ["O", 0.144, 0.327, 0.1458], ["Al", 0.1089, 0.4651, 0.2035], ["Al", 0.6481, 0.1824, 0.7416], ["O", 0.6163, 0.6986, 0.0903], ["O", 0.2873, 0.0967, 0.5836], ["O", 0.7182, 0.4909, 0.2118], ["Al", 0.4508, 0.5134, 0.7624], ["Ga", 0.0563, 0.3173, 0.4511], ["O", 0.4456, 0.759, 0.5006], ["N", 0.8704, 0.6591, 0.7142], ["O", 0.5307, 0.6368, 0.3049], ["Ga", 0.3664, 0.902, 0.5183], ["Ga", 0.7697, 0.7669, 0.6434], ["O", 0.904, 0.4111, 0.7688], ["Al", 0.2663, 0.0316, 0.7281], ["Al", 0.4247, 0.0558, 0.9389], ["Al", 0.0478, 0.6724, 0.1052], ["N", 0.7473, 0.0736, 0.0238], ["O", 0.9633, 0.7139, 0.9686], ["O", 0.6847, 0.6901, 0.5171], ["O", 0.1014, 0.9503, 0.5775], ["Ga", 0.9714, 0.6923, 0.5653], ["O", 0.9811, 0.9099, 0.3442], ["N", 0.1026, 0.8235, 0.1602], ["Al", 0.1519, 0.5752, 0.4579], ["Al", 0.4347, 0.0242, 0.172], ["O", 0.3597, 0.7594, 0.1593], ["Al", 0.8251, 0.184, 0.3424], ["Al", 0.7234, 0.9709, 0.1507], ["O", 0.8329, 0.3977, 0.0059], ["N", 0.502, 0.9973, 0.5045], ["O", 0.3667, 0.2978, 0.972], ["Ga", 0.592, 0.8376, 0.5203], ["O", 0.7073, 0.0382, 0.7754], ["N", 0.9083, 0.2688, 0.2176], ["N", 0.4119, 0.3407, 0.252], ["O", 0.7134, 0.9164, 0.4316], ["N", 0.898, 0.8532, 0.5826], ["O", 0.1214, 0.0391, 0.7806], ["O", 0.107, 0.4497, 0.3616], ["O", 0.7113, 0.5502, 0.8896], ["Al", 0.4384, 0.1425, 0.5569], ["Al", 0.9922, 0.6851, 0.8152], ["Al", 0.893, 0.1991, 0.5891], ["O", 0.5404, 0.1548, 0.8706], ["Al", 0.0708, 0.2096, 0.2146], ["N", 0.4453, 0.5253, 0.1174], ["O", 0.5016, 0.6643, 0.8489], ["O", 0.9409, 0.1779, 0.9364], ["O", 0.4868, 0.5467, 0.6075], ["N", 0.1479, 0.1932, 0.3654], ["O", 0.3373, 0.1237, 0.8278], ["O", 0.0683, 0.7984, 0.7394], ["Al", 0.6799, 0.3955, 0.9263], ["Al", 0.3157, 0.2269, 0.3309], ["O", 0.5029, 0.1163, 0.0715], ["Ga", 0.5128, 0.777, 0.211], ["Al", 0.6279, 0.6759, 0.9347], ["Ga", 0.4005, 0.5131, 0.2892], ["Al", 0.6291, 0.9117, 0.8163], ["Al", 0.9725, 0.9364, 0.1909], ["Ga", 0.8509, 0.4227, 0.1673], ["Ga", 0.8805, 0.1538, 0.0924], ["O", 0.6262, 0.8308, 0.684], ["O", 0.9227, 0.104, 0.7145]]}, "run_times": ["r²SCAN and HSE06 on the channel's crystal in our DFT code (8 atoms): 52 s on 16 vCPUs (AMD EPYC).", "melt and quench of the insulator on the channel with PET-MAD, 10 runs (288 atoms): 669 to 1,565 s each on 16 vCPUs (AMD EPYC, Intel Xeon).", "r²SCAN relaxation of the stack in our DFT code, 10 runs (288 atoms): 308 to 745 s each on 16 vCPUs (AMD EPYC, Intel Xeon).", "melt, quench and vibrations of the glass with PET-MAD, on its energy's gradient, 6 runs (125 atoms): 3,191 to 5,780 s each on 4 vCPUs (AMD EPYC, Intel Xeon).", "r²SCAN relaxation of the glass in our DFT code, 6 runs (125 atoms): 97 to 884 s each on 16 vCPUs (AMD EPYC, Intel Xeon).", "levels of the glass in our DFT code, once with HSE06 and twice with dielectric-dependent PBE0, 6 runs (125 atoms): 226 to 333 s each on 16 vCPUs (AMD EPYC, Intel Xeon)."]}